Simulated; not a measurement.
{"film": "amorphous In–Zn oxide (In:Zn = 1:3)", "defect": "one added H", "series": "Added H atoms in amorphous In–Zn oxide (In:Zn = 1:3), from site to site", "method": "Plane-wave PAW DFT in our DFT code, at the one k-point (¼, ¼, ¼) and at the film's own fixed lattice. r²SCAN found the structures, with the middle of a smooth cutoff at 330 eV in the searches and then at 540 eV. HSE06, DD-PBE0 and HISS are single points at those structures, at 510 eV. DD-PBE0 has 1/ε∞ = 0.252 of exact exchange, by the film's calculated ε∞, and HISS is a double range-separated hybrid. An even number of electrons was relaxed without spin, and then tested for a lower magnetic state in r²SCAN, but in the hybrids only at saddles with a narrow gap. \"HSE06, relaxed\" is no single point, but has each structure converged again in HSE06. At each charge DFT relaxed starting structures about the site, and for a full shell that stayed there a learned potential proposed more. The lowest form at the site was taken, which needn't be the lowest in the cell. Where hops were searched, it then settled, step by step, into any lower minimum that it reaches with its electrons kept, either over less than 0.2 eV or, if that minimum is no hop away, by a way no higher than its lowest hop. Values are for the settled form unless they say otherwise. H was searched throughout one sphere, of radius 3.5 Å about an O, so its forms lie at different places. At +1 it's a hydroxyl. At −1 it was searched as H⁻ on metal, and separately as a hydroxyl beside two electrons that metals trap within 4.2 Å of the H, and a level takes the lower of those in each method unless it says otherwise. That second search mostly began by drawing two metals together as the O between them made way. It had no learned potential, hops or settling, so how fast its form arises is unknown, and charge 0 wasn't started from it. A formation energy has the Fermi level at the conduction edge, counts O from ½O₂ and H from ½H₂ at rest, and has Kumagai and Oba's correction for a charge's images. A level (q/q′) is the Fermi level at which those charges tie. Levels are counted from the same method's conduction edge in the perfect cell, with its atoms at rest, so a negative one is in the gap and a positive one in the band. That edge is at Γ, from a 2×2×2 mesh. Electrons that spread over more than a quarter of the atoms are the band's, and give no value. Atoms' shares and charges, lengths and harmonic wavenumbers are r²SCAN's. A free energy adds the ideal gas and three modes for each atom that comes or goes, and no other change in the film's vibrations or edges. To see whether the glass itself had relaxed, each full shell's form was undone, with any missing O put back in the best of up to 25 holes. A form one hop away wasn't, and may include such a gain. It's the end of one of the lowest few hops, and others may end lower. In, Ga and Zn count as bonded to O within 2.65, 2.35 and 2.5 Å, and to H within 2.45, 2.2 and 2.25. A bond to O is broken or made if it passes that by 0.15 Å on both sides. Coordinates are in Å from the O, the vacant site, the H or the middle of two H.", "film's_making": "The film is modelled by 7 cubic, periodic and stoichiometric cells of 153 atoms, with no surface and no hydrogen of their own. A learned potential cooled each from a melt, at 30 K/ps from 1,900 to 700 K, at no pressure. Most compositions were cooled more slowly, but those like this one then tend to crystallise. 3 more of this film's cells were dropped for beginning to crystallise. r²SCAN relaxed the cells to zero pressure, though a cube keeps a shear stress of about 1 GPa, and aged them: it put a vacancy (neutral, and +2) or a proton at each O, or a hydride beside each metal atom, relaxed, undid that and relaxed again, and kept any form that was over 0.04 eV lower with no O–O or metal–metal bond. A wider search can still find lower ones. A sputtered or ALD film isn't made so, and its structure may differ.", "known_errors": "At 34 sites r²SCAN's search was repeated with twice the effort and another seed. Of their 60 forms, 49 kept their energy within 0.05 eV. Seven came out lower, by up to 0.4 eV (about 30% of r²SCAN's gap), and four higher, by up to 0.75. Forms in five compositions were relaxed again in cells eight times as large, in r²SCAN at the lower cutoff and with no new search. Some bare vacancies then gave their electrons to the band, and fell by 0.4 to 1.5 eV (30% of r²SCAN's gap or more), so the small cell can hold forms that a film wouldn't. They were all three neutral ones whose filled level lay within 0.3 eV of the conduction edge, three of 13 from there to 0.7, and seven of nine at +1 within 0.6, but none of 13 deeper forms. With electrons kept at the defect, 39 levels moved by 0.05 eV (root mean square; 4% of that gap), and 81 formation energies by 0.06, but 20 others, in which more than five atoms move over 0.5 Å, by 0.18 (15%). At the same structures, 16 r²SCAN levels differed in VASP by 0.04 eV, and 40 formation energies by 0.07 (root mean squares; 3 and 5% of the gap). From each method's conduction edge, 29 levels lay on average 0.57 eV higher in r²SCAN than in the RPA with G₀W₀'s edge, and 0.40 higher in HSE06 (19 and 14% of G₀W₀'s gap). DD-PBE0's and HISS's differed from the RPA's by 2 and 5% of it (root mean squares), though their gaps are 17% wider. Those tests were made before the hydroxyl was searched at −1. With about twice the starts its energy stayed within 0.05 eV at 17 of 24 sites, fell at six, by up to 0.3 eV (about 25% of r²SCAN's gap), and rose at one, by 0.4. A site then also starts from the whole cell's other minima, which lowered about one in eight, by a median of 0.3 eV and up to 1.2. Others may be missed by as much. In cells eight times as large, 20 forms with two electrons trapped beside one H were relaxed again too. Five of the nine whose filled level lay over r²SCAN's conduction edge or within 0.3 eV of it gave them to the band, but none of 11 deeper ones. With their electrons kept, their levels moved by 0.05 eV (root mean square; 3% of r²SCAN's gap). With the hydroxyl, 13 r²SCAN levels differed in VASP by 0.02 eV (2% of the gap), and 11 lay on average 0.57 eV over the RPA's, HSE06's 0.36 over, DD-PBE0's 0.04 under and HISS's 0.06 over (19, 12, 1 and 2% of G₀W₀'s gap). The correction for images puts its whole charge at the H, which by a model of two point charges lowers its level by about 0.02 eV.", "lab_check": "We found no measured thermodynamic level or formation energy of this defect in an amorphous film, so those and their trends with composition are unchecked. r²SCAN and HSE06 make H a shallow donor in crystalline ZnO, In₂O₃ and β-Ga₂O₃, as H or muonium is observed to be, while DD-PBE0 and HISS put its (+1/−1) level 0.3 eV under β-Ga₂O₃'s conduction edge. In dense amorphous InGaZnO₄ each method makes the lowest H⁺ stabler than the lowest H⁻ up to the conduction edge, in all eight cells, and in HSE06 no neutral atom was stable at any of 58 sites, as measured carriers and muons imply. A hydroxyl beside two trapped electrons, which was searched after that check, is stabler than the cell's lowest H⁺ at the edge in one of them in DD-PBE0 and HISS, and in none in r²SCAN or HSE06. With no bar set, H⁻'s filled level there (at the 50 or so sites where it stood out from the valence band) was on average 27% shallower in HSE06 than a measured state that grows with H but may be OH's, and 3 to 6% deeper in HISS and DD-PBE0. Five of hydrogen's harmonic wavenumbers in crystalline ZnO and In₂O₃ were 5.3% from measured ones in r²SCAN (root mean square, with the stretches' anharmonicity taken out), which just misses our bar of 5%. HSE06's gap of amorphous InGaZnO₄ is 21% under measured ones, and DD-PBE0's and HISS's are 8 to 9% over.", "cell": {"atoms": "In18 Zn54 O81", "side_Å": 12.36, "film's_density_g/cm³": 6.03}, "site": "cell 4, site 100, an O that was chosen at random, apart from its cell's others", "cell's_gap_eV": {"r²SCAN": 1.01, "HSE06": 2.14, "DD-PBE0": 2.85, "HISS": 3.04, "HSE06, relaxed": 2.18}, "calculated_static_permittivity_in_the_correction": 13.3, "charges": [{"charge": "+1", "starting_structures": "51, of which 10 went to another place or bonding", "hydrogen_is": "a hydroxyl", "hydrogen": [{"nearest_O_Å": 0.97, "next_O_Å": 2.19, "between_those_O_Å": 3.09, "nearest_O's_metals": "Zn at 2.04 Å (5 O), Zn at 2.10 Å (4 O), In at 2.32 Å (6 O)", "Bader_charge_e": 0.56}], "from_the_chosen_site_Å": 2.91, "film's_change": {"furthest_move": "Zn by 0.73 Å", "move_over_0.5_Å": "1 Zn", "bonds_broken": "1 Zn–O", "bonds_made": "1 Zn–O"}, "atoms_within_3.5_Å_xyz": "H 0.00 0.00 0.00; O 0.71 0.66 -0.06; O -1.77 -0.90 0.90; O 0.32 -1.55 -1.63; Zn 2.04 -0.40 1.18; Zn -0.84 0.20 2.27; Zn 1.54 0.25 -1.88; In -1.80 -1.09 -1.41; O -1.65 1.16 -1.72; In -0.54 2.57 -0.45; O 0.82 -0.88 2.57; O -0.99 2.13 1.66", "H's_wavenumbers_cm⁻¹": [3641, 942, 742], "formation_energy_eV": {"r²SCAN": -1.06, "HSE06": -0.84, "DD-PBE0": -0.53, "HISS": -0.45, "HSE06, relaxed": -0.81}, "of_which_the_images'_correction_in_r²SCAN_eV": 0.11, "to_add_for_a_free_energy_eV": {"for its H, against 0.05 bar of H₂": {"100 °C": 0.45, "250 °C": 0.57}}}, {"charge": "0", "searched_without": "any start from the hydroxyl beside trapped electrons, which with one electron may be a form too, and the lowest", "starting_structures": "2, of which 1 gave electrons to the conduction band", "hydrogen_is": "H on metal", "hydrogen": [{"nearest_O_Å": 2.19, "its_metals": "Zn at 1.89 Å (5 O), Zn at 2.18 Å (4 O)", "Bader_charge_e": -0.1}], "from_the_chosen_site_Å": 2.08, "film's_change": {"furthest_move": "O by 0.11 Å"}, "formation_energy_eV": {"r²SCAN": 2.09, "HSE06": 2.34, "DD-PBE0": 2.33, "HISS": 2.42, "HSE06, relaxed": 2.32}}, {"charge": "−1", "searched_as": "H⁻ on metal", "starting_structures": "45, of which 3 went to another place or bonding and 13 gave electrons to the conduction band", "hydrogen_is": "H on metal", "hydrogen": [{"nearest_O_Å": 2.529, "its_metals": "Zn at 1.66 Å (3 O), Zn at 1.74 Å (4 O)", "Bader_charge_e": -0.43}], "from_the_chosen_site_Å": 2.52, "film's_change": {"furthest_move": "O by 1.06 Å", "move_over_0.5_Å": "1 O", "bonds_broken": "1 Zn–O", "bonds_made": "2 Zn–O"}, "atoms_within_3.5_Å_xyz": "H 0.00 0.00 0.00; Zn -1.28 1.01 -0.31; Zn 0.52 0.66 1.52; O 2.09 1.37 0.39; O 0.38 -1.18 2.40; O -2.45 -0.32 -1.17; O -1.78 1.21 1.68; Zn 1.47 0.20 -2.46; In 2.84 -0.51 0.29; O 2.13 -1.33 -1.49; O -0.09 1.45 -2.60; Zn -1.82 -2.20 -1.12; Zn -1.70 -0.46 2.65; O -0.58 -1.67 -2.70; Zn -0.61 -2.74 1.65; O -1.21 3.03 -0.26; Zn 0.77 -2.77 -1.64; O -0.45 -3.33 -0.25", "H's_wavenumbers_cm⁻¹": [1427, 1155, 664], "highest_filled_Kohn–Sham_level_with_over_8%_on_H,_where_near_or_over_the_valence_edge_eV": {"r²SCAN": -0.72, "HSE06": -1.72, "DD-PBE0": -2.43, "HISS": -2.53, "HSE06, relaxed": -1.73}, "formation_energy_eV": {"r²SCAN": 1.59, "HSE06": 1.46, "DD-PBE0": 1.14, "HISS": 0.99, "HSE06, relaxed": 1.43}, "of_which_the_images'_correction_in_r²SCAN_eV": 0.13, "a_lower_form_one_hop_away": {"hop": "H moves among the metals", "barrier_in_r²SCAN_eV": 0.47, "formation_energy_eV": {"r²SCAN": 1.36, "HSE06": 1.23, "DD-PBE0": 0.92, "HISS": 0.89, "HSE06, relaxed": 1.2}}, "to_add_for_a_free_energy_eV": {"for its H, against 0.05 bar of H₂": {"100 °C": 0.32, "250 °C": 0.44}}}, {"charge": "−1", "searched_as": "a hydroxyl beside two trapped electrons", "starting_structures": "98, of which 67 gave electrons to the conduction band, 1 went to another place or bonding and 1 trapped their charge elsewhere in the film", "hydrogen_is": "a hydroxyl", "hydrogen": [{"nearest_O_Å": 0.976, "next_O_Å": 2.73, "between_those_O_Å": 3.0, "nearest_O's_metals": "Zn at 1.96 Å (4 O), In at 2.08 Å (5 O)", "Bader_charge_e": 0.5}], "trapped_electrons": {"of_the_highest_filled_level": "In with 3 O has 17% (and gains 0.68 e), Zn with 3 O has 10% (and gains 0.27 e)", "closest_of_those_metals": "In–Zn at 2.66 Å, against 2.85 in the perfect film"}, "from_the_chosen_site_Å": 3.34, "film's_change": {"furthest_move": "O by 1.01 Å", "move_over_0.5_Å": "3 O and 3 Zn", "bonds_broken": "3 In–O and 4 Zn–O", "bonds_made": "1 Zn–O"}, "atoms_within_3.5_Å_xyz": "H 0.00 0.00 0.00; O -0.05 0.97 0.11; Zn -0.63 -2.23 -0.44; Zn 1.37 1.65 -1.04; In 1.79 -1.64 0.48; In -1.61 1.42 1.42; O 2.06 -0.01 -1.78; O -2.95 0.10 0.36; O -1.60 -2.49 1.28; O -1.17 0.02 3.09; Zn -2.95 -0.60 -1.58; Zn -0.58 -1.88 2.84; Zn -0.82 1.50 -3.01", "H's_wavenumbers_cm⁻¹": [3416, 980, 552], "trapped_electrons'_Kohn–Sham_level_eV": {"r²SCAN": 0.27, "HSE06": -0.18, "DD-PBE0": -0.81, "HISS": -0.51, "HSE06, relaxed": -0.5}, "formation_energy_eV": {"r²SCAN": 1.38, "HSE06": 1.12, "DD-PBE0": 0.83, "HISS": 0.78, "HSE06, relaxed": 1.04}, "of_which_the_images'_correction_in_r²SCAN_eV": 0.09, "relaxed_at_+1,_in_r²SCAN_at_the_lower_cutoff": {"over_the_form_given_at_+1_eV": 0.44, "film's_furthest_atom_from_its_first_place_Å": 0.97}}], "level_(+1/−1)_from_the_conduction_edge_eV": {"r²SCAN": 1.22, "HSE06": 0.98, "DD-PBE0": 0.68, "HISS": 0.62, "HSE06, relaxed": 0.93}, "that_level_with_each_form_at_−1_eV": {"searched as H⁻ on metal": {"r²SCAN": 1.32, "HSE06": 1.15, "DD-PBE0": 0.83, "HISS": 0.72, "HSE06, relaxed": 1.12}, "searched as a hydroxyl beside two trapped electrons": {"r²SCAN": 1.22, "HSE06": 0.98, "DD-PBE0": 0.68, "HISS": 0.62, "HSE06, relaxed": 0.93}}, "that_level_with_the_lower_forms_one_hop_away_eV": {"r²SCAN": 1.21, "HSE06": 0.98, "DD-PBE0": 0.68, "HISS": 0.62, "HSE06, relaxed": 0.93}, "stable_charge_at_the_conduction_edge,_before_any_hop": {"r²SCAN": "+1", "HSE06": "+1", "DD-PBE0": "+1", "HISS": "+1", "HSE06, relaxed": "+1"}, "those_methods_agree_on_it": true, "notes": ["In the second form at −1, in r²SCAN and HSE06, the highest filled level lies over the conduction edge or within 0.3 eV of it, so in a larger cell the band may take its electrons."], "note_on_the_runs": "A run of rough relaxations has up to four, with the time of all and the steps of the longest.", "run_times": ["rough r²SCAN relaxations of a search, in our DFT code, 29 runs (153 to 154 atoms): 60 to 510 s each on 8 vCPUs (AMD EPYC).", "relaxations with a learned potential, and not DFT, 2 runs (154 atoms): 4 to 5 s each on one shared H100.", "r²SCAN relaxation and single point, in our DFT code, 4 runs (154 atoms): 130 to 258 s each on 8 vCPUs (AMD EPYC).", "single points in HSE06, DD-PBE0, HISS, with the search for lower states, in our DFT code, 4 runs (153 to 154 atoms): 33 to 71 s each on one H200.", "HSE06 relaxation and single point, in our DFT code, 4 runs (153 to 154 atoms): 17 to 38 s each on one H200.", "r²SCAN force constants by finite differences, in our DFT code, 3 runs (154 atoms): 218 to 328 s each on 8 vCPUs (AMD EPYC).", "the molecule H₂ in each method, in our DFT code (2 atoms): 55 s on one H200.", "rough r²SCAN relaxations of a search, in our DFT code, 27 runs (153 to 154 atoms): 84 to 1,777 s each on 4 vCPUs (AMD EPYC, Intel Xeon).", "single points in HSE06, DD-PBE0, HISS, with the search for lower states, in our DFT code (154 atoms): 937 s on 16 vCPUs (AMD EPYC).", "HSE06 relaxation and single point, in our DFT code (154 atoms): 746 s on 16 vCPUs (Intel Xeon).", "rough r²SCAN relaxations of a search, in our DFT code (153 atoms): 7 s on one H200.", "r²SCAN relaxation and single point, in our DFT code (153 atoms): 16 s on one H200.", "single points in r²SCAN, HSE06, DD-PBE0, HISS, with the search for lower states, in our DFT code (153 atoms): 109 s on one H200.", "single points in HSE06, with the search for lower states, in our DFT code (153 atoms): 31 s on one H200."]}